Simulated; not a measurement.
{"formula": "ThGa", "space_group": "Pnma", "property": "magnetic moments under pressure", "method": {"name": "r²SCAN, from cells of slightly less and more volume with the shape and atoms relaxed, at 0 K", "program": "dft", "known_error": "In our tests of r²SCAN on three strongly magnetic metals, the net moment's fall with pressure was within 12% of the measured one in two of them, but three times too small in YFe₂, and in 29 crystals whose d ln m/d ln V was 1 or more, another meta-GGA found no magnetic order in half, and typically differed by a factor of two in the rest."}, "notes": ["The values leave out spin–orbit coupling."], "caution": "Some of these results are doubtful; see the notes after them.", "values": {"log_moment_slope_with_log_volume": null, "hydrostatic_bulk_modulus_GPa": 79.3}, "structure": {"cell": {"a": 16.468, "b": 4.137, "c": 6.066}, "sites": [["Th", "4c", 0.0359, 0.25, 0.2512], ["Th", "4c", 0.2863, 0.25, 0.5147], ["Ga", "4c", 0.1072, 0.25, 0.7565], ["Ga", "4c", 0.357, 0.25, 0.0069]], "relaxed_in": "r²SCAN", "starting_structure": "a measured one from the Crystallography Open Database"}, "ground_state": {"method": "r²SCAN", "program": "dft", "energy_above_hull_meV_per_atom": 0, "magnetic_order": "ferromagnetic", "kind_of_order_is_decided_in_this_method": false}, "notes_on_the_results": {"notes": ["With 2% less and more volume (steps of 0.02 in ln V), and the shape and atoms relaxed, in the same magnetic order, the pressure changes by +1.62 and −1.55 GPa, which is a bulk modulus of 79.3 GPa. Each 1% of volume changes a by 0.32%, b by 0.37% and c by 0.31%.", "The integral of the spin density's size, which is 0.18 μB per atom, changes by −11.92% when squeezed and by +6.85% when stretched. Those make no single slope, as where the spin state changes. The squeezed side alone gives a d ln m/d ln V of 5.96 and the stretched side 3.42, and neither counts as a result.", "The remaining notes are on the crystal's structure and ground state.", "The magnetic order is undecided, since a rougher run with opposed spins, which are slight within the atomic spheres, ended near or below parallel spins and wasn't followed up. DFT often gives a metal weak moments that the real one lacks, so this one's may not be real."]}, "run_times": {"this_property": ["r²SCAN relaxation in a fixed cell, 6 runs (16 atoms, 216 k-points, spin-polarised): from 69 s (1 step) to 3.4 min (4 steps) on 16 vCPUs (AMD EPYC), summing to 12 min."]}}